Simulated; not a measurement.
{"formula": "Sr2CoPdO6", "space_group": "P-1", "property": "Bader charges", "method": {"name": "r²SCAN+U (U = 2.3 eV on Co), with Bader's analysis of the density", "program": "our DFT code", "known_error": "In our tests on over 100 crystals, our DFT code's and VASP's mean charges of an element differed by 0.01 e in the median, and by about 0.3 e at most, in perchlorates, where our DFT code's match a calculation with all the electrons."}, "notes": ["Sites are numbered by element in the order of the structure's list, and are given only where an element's atoms differ by 0.05 e or more.", "A Bader charge is not an oxidation state: in a salt it's usually smaller, and in an alloy it also counts how the atoms share the space.", "Our own script averages the atoms' charges, and gives any maximum of the density on a bond between two like atoms of a non-metal or metalloid to those atoms.", "The remaining notes are on the crystal's structure and ground state.", "In our tests on oxides, the gap in r²SCAN with a U missed measured ones by 0.5 eV on average, and was about as often too wide as too narrow.", "r²SCAN+U can choose the wrong magnetic order, or give one to a crystal that really has none.", "With a U, an order of the d orbitals can distort a crystal far more than it really does."], "structure": {"cell": {"a": 5.487, "b": 5.543, "c": 9.724, "alpha": 77.01, "beta": 74.43, "gamma": 60.74}, "sites": [["Sr", "2i", 0.1356, 0.1163, 0.6204], ["Sr", "2i", 0.2642, 0.3095, 0.1443], ["Co", "1a", 0, 0, 0], ["Co", "1h", 0.5, 0.5, 0.5], ["Pd", "2i", 0.429, 0.3733, 0.7729], ["O", "2i", 0.1554, 0.5835, 0.6394], ["O", "2i", 0.2156, 0.6227, 0.923], ["O", "2i", 0.2211, 0.8669, 0.1413], ["O", "2i", 0.268, 0.1105, 0.8598], ["O", "2i", 0.367, 0.8511, 0.3999], ["O", "2i", 0.3883, 0.4021, 0.3629]], "relaxed_in": "r²SCAN+U (U = 2.3 eV on Co)", "starting_structure": "a calculated one from the Alexandria database"}, "values": {"mean_charges_e": {"Sr": 1.65, "Co": 1.69, "Pd": 1.45, "O": -1.07}, "charges_of_unlike_sites_e": {"Co1": 1.77, "Co2": 1.62, "O1": -1.04, "O2": -1.1, "O3": -1.09, "O4": -1.09, "O5": -1.07, "O6": -1.05}, "mean_basin_volumes_Å3": {"Sr": 16.0, "Co": 6.9, "Pd": 10.7, "O": 12.3}}, "ground_state": {"method": "r²SCAN+U", "program": "our DFT code", "energy_above_hull_meV_per_atom": 25, "magnetic_order": "antiferromagnetic"}, "notes_on_the_results": {"notes": ["The remaining notes are on the crystal's structure and ground state.", "The crystal's relaxation began in space group R-3m with 20 atoms in the primitive cell, and didn't keep that symmetry."]}, "run_times": {"this_property": ["Our DFT code, r²SCAN+U single point with Bader charges (40 atoms, 240 k-points, spin-polarised): 5.3 min on 32 vCPUs (AMD EPYC)."]}}